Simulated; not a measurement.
{"guest": "O", "face": "Ir(111)", "about": "O on the face and between the atoms under it. That bears on whether it gathers at the face of a growing film of Ir, or is buried in it. The face was cut from the crystal with a = 3.86 Å.", "coverage": "9 O atoms in the cell, or 15.5 on each nm². One goes under the face while the others stay on their sites.", "method": "Plane-wave PAW DFT in VASP 6.6.1, with its usual datasets at 450 eV. rev-vdW-DF2 made the structures, from the proposals of the learned potential PET-MAD. RPBE, BEEF-vdW and r²SCAN+rVV10 are single points on those, with all lengths scaled to each one's own lattice. The face is an ideal one, in a small cell with no other defect, and energies are electronic unless they say otherwise. The slab is Ir54, 11.1 Å thick with its lowest 18 atoms held, in a cell of 0.58 nm² by 24.6 Å. Its k-mesh is 3×3 for structures and 4×4 shifted for energies, which are extrapolated from a Gaussian smearing of 0.2 eV, and have a dipole correction. The slab's runs have no spin, and each state was tested for a magnet from one start in rev-vdW-DF2. Against rev-vdW-DF2's, lengths are +0.7% in RPBE, +0.6% in BEEF-vdW, -0.4% in r²SCAN+rVV10. A depth is measured from the surface that a ball of radius 4 Å traces as it rolls over the film's nuclei. An atom is on the face where that is negative, shallow down to 2.15 Å, and deep from there to 4.3 Å.", "search": "PET-MAD relaxed 64 layers on the lone atom's sites, and DFT 1 of them. The layer is the lowest whose atoms all stay apart and on the face. The atom that goes under is PET-MAD's most weakly bound, among those whose removal moves no other by over 0.9 Å, if there are any. PET-MAD relaxed 217 starts of that atom, on the face and under it, and found 47 minima that leave the other atoms on their sites. DFT relaxed the lowest few of each zone. A zone's state is the lowest that ended there. Any structure in which whole planes of the film had slid was set aside, even if lower, since these values are for the unfaulted film. PET-MAD then tried 96 bands between near minima, and 48 pushes of the atom. A top is the highest saddle that DFT converged on the lowest route that was found between two states, and was followed down on both sides. A route may begin at any site on the face whose depth is less than −0.8 Å, since moves along the face are taken to be easier. A lower state or route may exist, and a hop this near the face needn't have the bulk's barrier.", "known_errors": ["Our check against measurements, mostly quoted ones, had only lone atoms in pure metals, with no halogen and only two on a lattice site. It added the interstitials' zero-point energies. For the deepest H's energy against the enthalpy of solution in the bulk, in 14 cases (H), rev-vdW-DF2 was off by a mean 0.11 eV (24% of their mean size), and by 21% in the changes between them, which met our mark. The first figure is 42% in RPBE, 52% in BEEF-vdW and 23% in r²SCAN+rVV10. For the face's state against the deepest, beside the enthalpy of segregation, in 15 cases (C, S, Si and H), rev-vdW-DF2 was off by a mean 0.29 eV (23% of their mean size), and by 56% in the changes between them, which missed our mark. The first figure is 25% in RPBE, 25% in BEEF-vdW and 30% in r²SCAN+rVV10. Those on a lattice site were off by 0.70 eV (50%) and 0.75 eV (79%), against measurements that we had marked beforehand as weak.", "For the barriers against measured ones, most of which are of diffusion in the bulk and were set beside the inner hop's, in 15 cases (C, H, N and O), rev-vdW-DF2 was off by a mean 0.24 eV (18% of their mean size), and by 34% in the changes between them, which missed our mark. The first figure is 17% in RPBE, 19% in BEEF-vdW and 19% in r²SCAN+rVV10.", "In random samples, the differences between a case's states and tops moved by a mean 0.01 eV (1% of their mean size) and at most 0.10 eV, in 174 cases, with two more k-points each way in rev-vdW-DF2. Lone atoms' formation energies then moved by a mean 0.01 eV (1% of their mean size) and at most 0.14 eV, in 171 cases. The Bader charges' grid wasn't tested.", "Our DFT code, a second code with its own datasets, differed on the energies between states and tops by a mean 0.02 eV (1% of their mean size) and at most 0.14 eV, in 122 cases, and in r²SCAN+rVV10 by a mean 0.02 eV (1% of their mean size) and at most 0.15 eV, in 122 cases. It didn't repeat the formation energies.", "On lattice sites, a larger slab moved those differences in rev-vdW-DF2 by a mean 0.11 eV (13% of their mean size) and at most 0.53 eV, in 18 cases, and the formation energies by a mean 0.09 eV (5% of their mean size) and at most 0.59 eV, in 20 cases.", "Between the atoms, a larger slab moved those differences in rev-vdW-DF2 by a mean 0.08 eV (4% of their mean size) and at most 0.37 eV, in 9 cases, and the formation energies by a mean 0.05 eV (4% of their mean size) and at most 0.20 eV, in 9 cases.", "With three times the starts, on the same potential, 1 of 119 states and 1 of 15 tops were new or over 0.05 eV lower."], "states": {"on the face": {"mean_formation_energy_eV": {"from": "H2O less H2, in the gas", "rev-vdW-DF2": 1.26, "RPBE": 1.67, "BEEF-vdW": 1.43, "r²SCAN+rVV10": 1.31, "range": "0.41 eV, 29% of their mean size", "signs": "agree"}, "in_rev-vdW-DF2": {"depth_Å": -1.61, "height_over_the_clean_face's_outermost_atoms_Å": 1.36, "nearest_neighbours_Å": {"Ir": [2.03, 2.03, 2.03]}, "nearest_other_guest_Å": 2.73, "largest_move_of_a_film_atom_Å": 0.08, "strain_energy_of_the_film_without_its_guests_on_the_structures_mesh_eV": 0.21, "wavenumbers_cm-1": "450 451 496", "it_and_its_neighbours_Å": "O 0.00 0.00 1.36; Ir -1.37 0.79 0.08; Ir 0.00 -1.58 0.08; Ir 1.37 0.79 0.08; O 0.00 4.73 1.36; O -2.73 0.00 1.36; O -1.36 2.36 1.36; O 2.73 0.00 1.36; O 1.37 -2.36 1.36; O 1.37 2.36 1.36; O -1.36 -2.37 1.36; O 4.10 2.36 1.36"}}, "shallow": {"energy_over_that_on_the_face_eV": {"rev-vdW-DF2": 1.23, "RPBE": 1.24, "BEEF-vdW": 1.22, "r²SCAN+rVV10": 1.15, "range": "0.09 eV, 7% of their mean size", "signs": "agree"}, "in_rev-vdW-DF2": {"depth_Å": 0.5, "height_over_the_clean_face's_outermost_atoms_Å": -0.53, "nearest_neighbours_Å": {"Ir": [1.94, 1.96, 1.96, 1.97]}, "nearest_other_guest_Å": 2.56, "bader_charge_e": -0.88, "largest_move_of_a_film_atom_Å": 0.5, "strain_energy_of_the_film_without_its_guests_on_the_structures_mesh_eV": 2.65, "wavenumbers_cm-1": "670 683 761", "it_and_its_neighbours_Å": "O 0.00 0.00 -0.53; Ir 0.00 -0.03 -2.46; Ir 1.52 -0.90 0.31; Ir -1.52 -0.90 0.31; Ir 0.00 1.70 0.47; O 0.00 -1.67 1.42; O 1.49 0.74 1.49; O 2.75 3.06 1.42; O -1.49 0.74 1.49; O -2.87 -1.61 1.51; O -2.76 3.06 1.43; O 2.87 -1.61 1.51; O 0.00 3.28 1.59"}}, "deep": {"energy_over_that_on_the_face_eV": {"rev-vdW-DF2": 2.01, "RPBE": 1.99, "BEEF-vdW": 2.02, "r²SCAN+rVV10": 1.99, "range": "0.03 eV, 1% of their mean size", "signs": "agree"}, "in_rev-vdW-DF2": {"depth_Å": 3.61, "height_over_the_clean_face's_outermost_atoms_Å": -3.69, "nearest_neighbours_Å": {"Ir": [1.95, 1.95, 1.95, 1.96]}, "nearest_other_guest_Å": 5.34, "bader_charge_e": -0.85, "largest_move_of_a_film_atom_Å": 0.45, "strain_energy_of_the_film_without_its_guests_on_the_structures_mesh_eV": 2.66, "wavenumbers_cm-1": "640 645 652", "it_and_its_neighbours_Å": "O 0.00 0.00 -3.69; Ir 0.00 -1.79 -4.46; Ir -1.55 0.89 -4.47; Ir 1.55 0.89 -4.47; Ir 0.00 0.01 -1.73; O 0.00 -1.60 1.41; O 1.46 0.80 1.48; O 2.76 3.10 1.44; O -1.45 0.80 1.47; O -2.83 -1.54 1.53; O -2.76 3.10 1.45; O 2.83 -1.54 1.53; O 0.00 3.21 1.57"}}}, "barriers": {"rates": "By transition-state theory for one atom, at kT/h over the highest in free energy of the top and the two states, with no tunnelling or count of equivalent paths. Only that atom vibrates, harmonically and as in rev-vdW-DF2, with modes under 50 cm⁻¹ raised to that. At a top it has the two modes across its own motion.", "°C": [200, 300, 400], "from the face to the shallow state": "Unknown, which doesn't show that it's high. The search with the potential found no route.", "from the shallow state to the deep state": {"route": "PET-MAD's route has 10 saddles, of which DFT tried the highest 3. DFT tried the tops of 2 routes.", "inward": {"no_single_barrier_or_rate": "In rev-vdW-DF2 on the structures' mesh, the route passes a minimum 0.55 eV under this state, at a depth of 1.6 Å, from which it has to climb 3.80 eV. That minimum would hold the atom, and the top's height wouldn't give the time that this way takes.", "top_over_this_state_eV": {"rev-vdW-DF2": 3.21, "RPBE": 2.87, "BEEF-vdW": 2.95, "r²SCAN+rVV10": 3.35, "range": "0.48 eV, 16% of their mean size"}}, "outward": {"barrier_eV": {"rev-vdW-DF2": 2.44, "RPBE": 2.12, "BEEF-vdW": 2.15, "r²SCAN+rVV10": 2.51, "range": "0.39 eV, 17% of their mean size"}, "rev-vdW-DF2_zero_point_change_to_the_top_eV": -0.03, "rev-vdW-DF2_prefactor_at_300_°C_per_s": "8.7e+12", "log10_rate_constant_per_s": {"rev-vdW-DF2": [-12.8, -8.2, -5.1], "RPBE": [-9.4, -5.5, -2.7], "BEEF-vdW": [-9.7, -5.7, -2.9], "r²SCAN+rVV10": [-13.5, -8.9, -5.6], "range": [4.1, 3.4, 2.9]}}, "top_in_rev-vdW-DF2": {"depth_Å": 1.87, "height_over_the_clean_face's_outermost_atoms_Å": -1.73, "nearest_neighbours_Å": {"Ir": [1.85, 1.87, 1.95]}, "nearest_other_guest_Å": 3.1, "bader_charge_e": -0.85, "largest_move_of_a_film_atom_Å": 1.69, "strain_energy_of_the_film_without_its_guests_on_the_structures_mesh_eV": 7.13, "wavenumbers_cm-1": "655 833", "it_and_its_neighbours_Å": "O 0.00 0.00 -1.73; Ir -1.63 -0.87 -1.70; Ir 1.64 -0.71 -2.29; Ir 0.00 1.94 -1.94; O 0.05 0.27 1.36; O 1.46 2.76 1.40; O -1.34 -2.10 1.40; O -1.24 2.72 1.20; O -2.83 0.50 1.65; O 0.94 -3.33 2.16; O 2.73 0.31 1.47; O 3.92 -2.09 1.59"}, "minima_on_its_two_sides_in_rev-vdW-DF2": {"outer": {"is": "with one of the film's atoms moved by over 1.5 Å", "depth_Å": 1.63, "eV_against_the_top_on_the_structures_mesh": -3.8}, "inner": {"is": "with one of the film's atoms moved by over 1.5 Å", "depth_Å": 2.66, "eV_against_the_top_on_the_structures_mesh": -1.78}}}}, "doubts": ["Some of these results are doubtful; see the notes after them."], "notes_on_the_results": {"doubts": ["The state on the face isn't the lowest that was found. A structure with one of the film's atoms moved by over 1.5 Å lies 0.69 eV lower, in rev-vdW-DF2 on the structures' mesh, and such structures weren't sought for themselves.", "The shallow state isn't the lowest that was found. A structure with one of the film's atoms moved by over 1.5 Å lies 0.55 eV lower, in rev-vdW-DF2 on the structures' mesh, and such structures weren't sought for themselves.", "The top before the deep state may be too high, as another route couldn't be settled in DFT. The search hadn't ended after 170 DFT calculations."]}, "run_times": ["rev-vdW-DF2 single points on a crystal at several volumes in VASP (1 atoms): 359 s on 16 vCPUs (AMD EPYC).", "RPBE single points on a crystal at several volumes in VASP (1 atoms): 35 s on 16 vCPUs (AMD EPYC).", "BEEF-vdW single points on a crystal at several volumes in VASP (1 atoms): 226 s on 16 vCPUs (Intel Xeon).", "r²SCAN+rVV10 single points on a crystal at several volumes in VASP (1 atoms): 80 s on 16 vCPUs (AMD EPYC).", "a search with the learned potential PET-MAD, 8 runs (54 to 63 atoms): 41 to 8,390 s each on 16 vCPUs (AMD EPYC).", "rev-vdW-DF2 relaxation of a slab in VASP, with the learned potential PET-MAD choosing the steps, 16 runs (54 to 63 atoms): 738 to 2,799 s each on 16 vCPUs (AMD EPYC, Intel Xeon).", "rev-vdW-DF2 single point on a slab in VASP, with Bader's charges by critic2, 9 runs (54 to 63 atoms): 440 to 1,230 s each on 16 vCPUs (AMD EPYC, Intel Xeon).", "RPBE, BEEF-vdW and r²SCAN+rVV10 single points on a slab in VASP, 5 runs (54 to 63 atoms): 1,693 to 3,122 s each on 16 vCPUs (AMD EPYC).", "rev-vdW-DF2 test for spin in VASP (54 atoms): 1,408 s on 16 vCPUs (AMD EPYC).", "rev-vdW-DF2 test for spin, force constants of a guest, and single point without it in VASP, 5 runs (63 atoms): 2,779 to 4,637 s each on 16 vCPUs (AMD EPYC).", "rev-vdW-DF2 search for a saddle in VASP, with the learned potential PET-MAD choosing the steps, 4 runs (63 atoms): 1,895 to 9,151 s each on 16 vCPUs (AMD EPYC, Intel Xeon).", "rev-vdW-DF2 relaxations from a saddle's two sides in VASP, with the learned potential PET-MAD choosing the steps, 2 runs (63 atoms): 3,566 to 4,242 s each on 16 vCPUs (AMD EPYC).", "rev-vdW-DF2 band between two minima in VASP, with the learned potential PET-MAD choosing the steps, 2 runs (63 atoms): 10,775 to 24,266 s each on 32 vCPUs (AMD EPYC).", "rev-vdW-DF2 relaxation of a molecule, and its single points in four functionals, in VASP, 2 runs (2 to 3 atoms): 132 to 209 s each on 16 vCPUs (AMD EPYC)."]}